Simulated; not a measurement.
{"subject": "InAs with Y on 6.25% of the In sites (1.1×10²¹ cm⁻³)", "series": ["Dopants on 6.25% of the In sites of InAs (1.1×10²¹ cm⁻³)", "Y on In in InAs"], "host": {"name": "InAs", "space_group": "F-43m", "conventional_vectors_ang": {"a": [6.082, 0.0, 0.0], "b": [0.0, 6.082, 0.0], "c": [0.0, 0.0, 6.082]}, "about": "Its lattice was relaxed beforehand in our DFT code, with r²SCAN+rVV10.", "conduction_edge_at": "Γ", "valence_edge_at": "Γ"}, "cell": {"about": "One neutral dopant in a periodic cell with the undoped lattice, so the dopants form an ordered array, all of them substitutional, with no pairs, clusters or compensating defects. It doesn't show whether so much can be dissolved, or how much of it would be active in a real sample. In particular, one neutral dopant can't form a negative DX centre by taking another's electron.", "formula": "In15As16Y", "nearest_dopants_apart_ang": 10.5, "vectors_ang": [[-6.082, 6.082, 6.082], [6.082, -6.082, 6.082], [6.082, 6.082, -6.082]]}, "structure": {"method": "r²SCAN in VASP 6.6.1 (our patched build), on a k-mesh of 3×3×3, through Γ, with our own optimiser. PBEsol first relaxed 6 starts with no symmetry in a cell of 64 atoms: the dopant on its site, with its neighbours moved out or in, with a bond broken in either of two ways, and shaken. r²SCAN then relaxed the lowest few there, each with the symmetry that it nearly had, and the best once more with no symmetry and a bond stretched. The lowest, and up to three others that might be lower at this concentration, were then relaxed in this cell. A form with less symmetry is taken only if it's lower by about 0.03 eV. In r²SCAN, a dopant whose valence differs from the replaced atom's began with a moment, and unless one is given lost it, or was lower without it. A hybrid's own relaxation, which wasn't run, might trap a carrier that this leaves free.", "site": "In site, beside 4 As", "point_group": "-43m", "keeps_the_site's_symmetry": true, "dopant's_move_ang": 0.0, "bonds_ang": ["As 2.746", "As 2.746", "As 2.746", "As 2.746"], "the_replaced_atom's_bonds_ang": ["As 2.634", "As 2.634", "As 2.634", "As 2.634"], "atoms_near_the_dopant_ang": ["Y 0.000 0.000 0.000", "As 1.586 -1.586 -1.586", "As -1.586 1.586 -1.586", "As -1.586 -1.586 1.586", "As 1.586 1.586 1.586"]}, "lattice_strain": {"method": "r²SCAN in VASP 6.6.1 (our patched build): the doped cell's stress, less the undoped cell's and corrected for the plane waves' cutoff and the forces left on its atoms, over the host's stiffness. This is the strain that would free the cell, to first order, averaged over the dopant's orientations. It includes the free carriers' own effect. The bands below are at the undoped lattice, and the gap's further change is the undoped host's under this strain, in r²SCAN.", "known_error": "Against measured lattices, for 17 dopants in Si, Ge, diamond, GaAs, GaSb and two oxides, the median error in the strain over the dopants' density was 0.25 Å³, or 9%, with every sign right, which passed our check. In those oxides, Nb's in SrTiO₃ was 1% too large, and Sn's in In₂O₃ 37% too small. It has no layered host.", "mean_linear_strain_percent": 0.406, "linear_strain_over_the_dopants'_density_ang3": 3.66, "gap's_further_change_eV": -0.067}, "bands": {"method": "Each method is a self-consistent run in VASP 6.6.1 (our patched build) on the structure above, with a Gaussian smearing of 0.08 eV and no spin–orbit coupling. Our own script unfolds its orbitals by projecting them on the host's Bloch states. A doped cell's band edge is where most of the weight of the host's edge state has gone, so the dopant's own states may lie in the gap beyond it. Where the dopant splits degenerate states, an edge or valley is the mean of those that fold onto one k-point of the cell. Changes are from the same cell with no dopant, and an edge's own shift is against the mean potential at the cores of the host's atoms beyond the dopant's neighbours. A share on an atom is that of the weight within all the atoms' spheres. Carriers count as free where over half of their orbital (or 35%, if that gives a whole number of them) lies on the host's few states nearest the edge, or nearly all on its nearest dozen, and the edge itself holds some. Two filled orbitals that share one such state evenly count as one. The plane waves reach 330 eV, with the PAW files As_GW, In_d_GW and Y_sv. The array folds host states near the conduction edge onto each other, and the dopant's self-consistent potential mixes them. The scattering potential is the root-mean-square matrix element between those that first become nearly level, about 1.19 eV from the edge and 1.03 Å⁻¹ apart, times the cell's volume. Where a second band is nearly level at the same wavevector, the mean includes the element with it too, which may be zero by symmetry. In the Born approximation the rate of scattering between them goes as its square. It isn't a mobility, and says nothing of scattering between other states. It's left out where the dopant mixes them strongly with further levels. Levels are from the doped cell's valence edge, and their ranges are over the k-points that were run. The dopant's own are the states with over a quarter of their weight on it, within the energies that were looked at.", "known_error": "For 11 isovalent dopants in tetrahedral hosts and In₂O₃, HSE06's change of gap, with the lattice free, always had the measured sign, and a median error of 0.02 eV, or 18% (15 to 34% in the meta-GGAs). It missed our check on the differences between one host's dopants. In our tests on F in ZnO and Al in Si, a cutoff of 620 eV with finer grids moved the meta-GGAs' change of gap, Fermi level and mass by at most 1%. For Al in 54 atoms of Si, a finer k-mesh moved HSE06's by 3%, 1% and under 1%. The array's shape matters. For 147 dopants in two shapes of cell, scaled to one concentration, r²SCAN's change of gap differed by a median of 0.012 eV (28% of it), and for one in ten by over 0.04 eV, or more than its own size. ", "HSE06, a screened hybrid": {"k_mesh": "2×2×2, shifted off Γ", "spin": "It was run without spin.", "outcome": "It gives no free carriers.", "undoped_gap_eV": 0.377, "gap_change_eV": 0.338, "conduction_edge": {"shift_eV": 0.203, "weight_kept_percent": 89, "on_the_dopant_percent": 1.2}, "valence_edge": {"shift_eV": -0.135, "weight_kept_percent": 94, "on_the_dopant_percent": 4.3}, "gap_between_the_cell's_filled_and_empty_bands_at_the_k_points_run_eV": 0.715, "conduction_band_at_the_level_that_one_electron_for_each_dopant_would_reach": {"slope_over_the_undoped_band's": 1.02, "at_each_pair_of_k_points": [0.91, 1.06, 1.02, 1.02], "with_only_the_seven_nearest_put_down_to_the_array": 1.0, "with_the_array's_own_slowing": 0.92, "weight_kept_percent": 85, "on_the_dopant_percent": 4.2, "mostly_in_its_shell": "d", "on_the_replaced_atom_when_undoped_percent": 3.3}, "scattering_potential_for_electrons_eV_ang3": 100.0, "dopant's_own_levels": [{"shell": "d", "lies": "in the conduction band", "filled_percent": 0, "on_the_dopant_percent": 54}], "energies_looked_at_eV": [-1.0, 4.2]}, "r²SCAN, a meta-GGA": {"k_mesh": "6×6×6, shifted off Γ", "spin": "It was run without spin.", "outcome": "It gives no free carriers.", "gap_change_eV": 0.339, "conduction_edge": {"shift_eV": 0.208, "weight_kept_percent": 88, "on_the_dopant_percent": 1.3}, "valence_edge": {"shift_eV": -0.131, "weight_kept_percent": 93, "on_the_dopant_percent": 4.6}, "gap_between_the_cell's_filled_and_empty_bands_at_the_k_points_run_eV": 0.467, "conduction_band_at_the_level_that_one_electron_for_each_dopant_would_reach": {"slope_over_the_undoped_band's": 1.02, "at_each_pair_of_k_points": [0.9, 1.06, 1.03, 1.03], "with_only_the_seven_nearest_put_down_to_the_array": 1.0, "with_the_array's_own_slowing": 0.92, "weight_kept_percent": 84, "on_the_dopant_percent": 4.3, "mostly_in_its_shell": "d", "on_the_replaced_atom_when_undoped_percent": 3.4}, "scattering_potential_for_electrons_eV_ang3": 99.0, "dopant's_own_levels": [{"shell": "d", "lies": "in the conduction band", "mean_eV": 2.29, "range_eV": [2.01, 2.55], "filled_percent": 0, "on_the_dopant_percent": 35}], "energies_looked_at_eV": [-1.0, 4.0]}, "TASK, a meta-GGA made for band gaps": {"k_mesh": "6×6×6, shifted off Γ", "spin": "It was run without spin.", "outcome": "It gives no free carriers.", "gap_change_eV": 0.355, "conduction_edge": {"shift_eV": 0.224, "weight_kept_percent": 88, "on_the_dopant_percent": 1.1}, "valence_edge": {"shift_eV": -0.13, "weight_kept_percent": 94, "on_the_dopant_percent": 3.9}, "gap_between_the_cell's_filled_and_empty_bands_at_the_k_points_run_eV": 1.009, "conduction_band_at_the_level_that_one_electron_for_each_dopant_would_reach": {"slope_over_the_undoped_band's": 1.02, "at_each_pair_of_k_points": [0.92, 1.06, 1.02, 1.02], "with_only_the_seven_nearest_put_down_to_the_array": 1.0, "with_the_array's_own_slowing": 0.92, "weight_kept_percent": 87, "on_the_dopant_percent": 3.3, "mostly_in_its_shell": "d", "on_the_replaced_atom_when_undoped_percent": 3.2}, "scattering_potential_for_electrons_eV_ang3": 99.0, "dopant's_own_levels": [{"shell": "d", "lies": "in the conduction band", "mean_eV": 3.03, "range_eV": [2.56, 4.03], "filled_percent": 0, "on_the_dopant_percent": 34}], "energies_looked_at_eV": [-1.0, 4.5]}, "LAK, a meta-GGA made for gaps and bonding": {"k_mesh": "6×6×6, shifted off Γ", "spin": "It was run without spin.", "outcome": "It gives no free carriers.", "gap_change_eV": 0.312, "conduction_edge": {"shift_eV": 0.185, "weight_kept_percent": 90, "on_the_dopant_percent": 1.1}, "valence_edge": {"shift_eV": -0.127, "weight_kept_percent": 93, "on_the_dopant_percent": 4.4}, "gap_between_the_cell's_filled_and_empty_bands_at_the_k_points_run_eV": 0.901, "conduction_band_at_the_level_that_one_electron_for_each_dopant_would_reach": {"slope_over_the_undoped_band's": 1.0, "at_each_pair_of_k_points": [0.9, 1.04, 1.01, 1.01], "with_only_the_seven_nearest_put_down_to_the_array": 0.98, "with_the_array's_own_slowing": 0.88, "weight_kept_percent": 81, "on_the_dopant_percent": 5.6, "mostly_in_its_shell": "d", "on_the_replaced_atom_when_undoped_percent": 3.3}, "scattering_potential_for_electrons_eV_ang3": 96.0, "dopant's_own_levels": [{"shell": "d", "lies": "in the conduction band", "mean_eV": 2.53, "range_eV": [2.14, 3.08], "filled_percent": 0, "on_the_dopant_percent": 38}, {"shell": "d", "lies": "in the conduction band", "mean_eV": 4.21, "range_eV": [3.74, 4.78], "filled_percent": 0, "on_the_dopant_percent": 33}], "energies_looked_at_eV": [-1.0, 4.4]}}, "run_times": ["PBEsol relaxation of a doped cell in VASP, 6 runs (64 atoms): 278 to 544 s each on 8 vCPUs (AMD EPYC, Intel Xeon).", "r²SCAN relaxation of a doped cell in VASP (64 atoms): 590 s on 16 vCPUs (AMD EPYC).", "r²SCAN relaxation of a doped cell in VASP (64 atoms): 2,389 s on 32 vCPUs (Intel Xeon).", "r²SCAN relaxation of a doped cell in VASP (32 atoms): 485 s on 8 vCPUs (AMD EPYC).", "r²SCAN stress of the doped cell in VASP (32 atoms): 906 s on 16 vCPUs (AMD EPYC).", "r²SCAN stress of the undoped cell in VASP (32 atoms): 982 s on 16 vCPUs (AMD EPYC).", "r²SCAN bands of the doped cell in VASP (32 atoms): 576 s on 16 vCPUs (AMD EPYC).", "r²SCAN bands of the undoped cell in VASP (32 atoms): 866 s on 16 vCPUs (AMD EPYC).", "TASK bands of the doped cell in VASP (32 atoms): 1,027 s on 16 vCPUs (AMD EPYC).", "TASK bands of the undoped cell in VASP (32 atoms): 828 s on 16 vCPUs (AMD EPYC).", "LAK bands of the doped cell in VASP (32 atoms): 655 s on 16 vCPUs (Intel Xeon).", "LAK bands of the undoped cell in VASP (32 atoms): 733 s on 16 vCPUs (AMD EPYC).", "HSE06 bands of the doped cell in VASP (32 atoms): 1,501 s on 32 vCPUs (AMD EPYC).", "HSE06 bands of the undoped cell in VASP (32 atoms): 1,824 s on 32 vCPUs (AMD EPYC)."]}